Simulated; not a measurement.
{"series": "Films of LiIr (space group P-6m2) with diffuse faces", "what_changes": "the face and the current's direction", "about": "These values are gathered from the members' own records, and the series may have further members that aren't given here. A pair of members is compared in the methods that have both. The methods disagree on it if two put it in opposite orders, each by more than any stated margin, and it's otherwise too close to tell if one is within that margin. Signs are counted likewise. A percentage is null where the mean size is within the margin. Agreement between methods doesn't show that they're right.", "quantities": [{"quantity": "the resistivity at 10 nm and 295 K, in µΩ cm", "methods_and_checks": ["Plane-wave PAW DFT, on perfect crystals, each at its functional's own 0 K lattice. Each film or square line is a flawless single crystal at 295 K, with the bulk's bands, and with walls that are assumed to scatter every electron diffusely. Grain boundaries, liners, surface states and confinement are left out, so the narrowest widths only show that model's limit. It's solved in the relaxation-time approximation, in which each state takes the transport time of the nearest patch of the Fermi surface in the bulk's full Boltzmann solution for scattering by phonons. A mean is over 192 evenly spread orientations, as for long grains in series. This model passed its lab check on elemental metals' films. With diffuse faces the main method differed from 16 measured rises in resistivity of thin single-crystal films, of 6 elemental metals and nearly all from one laboratory, by 39% on average (12 too low), where our limit for passing is 50%, and gave about half of the one magnet's. It differed from 12 less certain values by a factor of 1.5 on average. An earlier study of this model missed a stricter limit on more films. Lines are unchecked. No compound has a firm check. The indices count a conventional cell whose a, b and c are 2.65, 2.65 and 4.36 Å."], "members": [{"member": "(0001), with the current along [11-20]", "r²SCAN": 6.64, "PBEsol": 6.05, "RPBE": 7.0, "r²SCAN with spin–orbit coupling": 11.2}, {"member": "(0001), with the current at right angles to [11-20]", "r²SCAN": 6.64, "PBEsol": 6.05, "RPBE": 7.0, "r²SCAN with spin–orbit coupling": 11.2}, {"member": "(10-10), with the current along [-12-10]", "r²SCAN": 8.98, "PBEsol": 8.32, "RPBE": 9.41, "r²SCAN with spin–orbit coupling": 14.6}, {"member": "(10-10), with the current at right angles to [-12-10]", "r²SCAN": 2060.0, "PBEsol": 1820.0, "RPBE": 2000.0, "r²SCAN with spin–orbit coupling": 1370.0}, {"member": "(11-20), with the current along [0001]", "r²SCAN": 2120.0, "PBEsol": 1890.0, "RPBE": 2060.0, "r²SCAN with spin–orbit coupling": 1380.0}, {"member": "(11-20), with the current at right angles to [0001]", "r²SCAN": 9.71, "PBEsol": 9.12, "RPBE": 10.1, "r²SCAN with spin–orbit coupling": 15.0}, {"member": "(10-11), with the current along [-12-10]", "r²SCAN": 8.7, "PBEsol": 8.06, "RPBE": 9.13, "r²SCAN with spin–orbit coupling": 14.1}, {"member": "(10-11), with the current at right angles to [-12-10]", "r²SCAN": 1540.0, "PBEsol": 1360.0, "RPBE": 1500.0, "r²SCAN with spin–orbit coupling": 1040.0}], "agreement": {"margin": 7.0, "all methods": {"on_each_member's_sign": {"agree": 6, "disagree": 0, "too_close_to_tell": 2}, "on_each_pair's_order": {"agree": 18, "disagree": 0, "too_close_to_tell": 10}}, "PBEsol against r²SCAN": {"on_each_member's_sign": {"agree": 6, "disagree": 0, "too_close_to_tell": 2}, "on_each_pair's_order": {"agree": 18, "disagree": 0, "too_close_to_tell": 10}, "mean_difference": -81.6, "mean_absolute_difference_as_percent_of_the_mean_size": 11.3, "mean_absolute_difference_in_changes_between_members_as_percent_of_their_mean_size": 11.3}, "RPBE against r²SCAN": {"on_each_member's_sign": {"agree": 6, "disagree": 0, "too_close_to_tell": 2}, "on_each_pair's_order": {"agree": 18, "disagree": 0, "too_close_to_tell": 10}, "mean_difference": -19.8, "mean_absolute_difference_as_percent_of_the_mean_size": 2.8, "mean_absolute_difference_in_changes_between_members_as_percent_of_their_mean_size": 2.9}, "r²SCAN with spin–orbit coupling against r²SCAN": {"on_each_member's_sign": {"agree": 6, "disagree": 0, "too_close_to_tell": 2}, "on_each_pair's_order": {"agree": 18, "disagree": 0, "too_close_to_tell": 10}, "mean_difference": -238.0, "mean_absolute_difference_as_percent_of_the_mean_size": 33.9, "mean_absolute_difference_in_changes_between_members_as_percent_of_their_mean_size": 34.4}}}]}